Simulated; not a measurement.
{"material": "amorphous SiO₂/largely crystalline HfO₂ with an oxide layer of 75% Ti and 25% Nb", "family": "dipole layers between amorphous silica and largely crystalline hafnia", "design": {"dopant": "Ti", "codopant": "Nb", "share": 25}, "added_cations_1e14_per_cm2": {"Nb": 1.81, "Ti": 5.44}, "method": "Learned potentials made this structure. NEP89 quenched the two films, and PET-MAD relaxed them, and then, with every mass set to 25 u, melted the middle of the stack at 5000 K, held it at 3200 K for 4.5 ps, cooled it to 1400 K in 9 ps and then to 100 K, and relaxed it. r²SCAN at 500 eV (PAW, Γ point, dipole correction) then relaxed it for up to 12 steps, towards 0.12 eV/Å. Atoms tagged 0 stayed where the potentials put them, and those tagged 2 moved as one body. The undoped stacks' and crystalline oxides' values were calculated beforehand in the DFT code, with the same PAW files. A threshold shift is the vacuum step of a blank, which is the same stack with a layer of HfO₂, less this stack's.", "check_against_measurements": "This method missed its check: for six elements, differences between mean shifts were 0.32 V off, where 0.25 was allowed and predicting no change gives 0.44. That supports a large change's direction, and not its size. The other quantities are unchecked. No measured shift was compared for Nb. Measured with Ti alone, in other stacks: about +0.25 V for 1 nm of its oxide (Maeng et al., Applied Physics Letters 96, 082905, 2010).", "limits": "There is no silicon channel, gate metal or fixed charge, and the layer was put at the interface by hand. The potentials have no explicit long-range electrostatics. PET-MAD's energies favour large dipoles more than r²SCAN's do, so it probably exaggerates differences between layers. The slab's free faces can set its gap. The melt's height is fixed by an assumed volume for each oxide, which the added thickness mostly repeats.", "note": "This is one small glass. Its step scatters from glass to glass by 0.6 to 1.2 V, depending on the layer, so only the mean of many is a prediction. A state's shares are as the DFT code divides it among the atoms, and another division would give other shares.", "zero_of_the_shifts": "The blank only adds HfO₂ to HfO₂, which should shift nothing, yet its vacuum step lies 0.26 ± 0.05 V from that of the stack with no layer, for an unknown cause. So the zero of these shifts is unsure by about that much, and those from the blank were mostly more negative than the measured ones. This layer's mean shift is negative from the blank and positive from the stack with no layer, so the calculation doesn't show which way it moves a threshold.", "threshold_shift_of_all_cells_V": {"mean": -0.107, "standard_error": 0.066, "cells": 125, "mean_from_the_stack_with_no_layer": 0.155}, "r2SCAN": {"vacuum_step_hafnia_less_silica_eV": -0.885, "slab_gap_eV": 2.826, "highest_filled_state_shares": {"Si": 0.0, "O": 0.94, "Hf": 0.04, "Ti": 0.02, "Nb": 0.0}, "lowest_empty_state_shares": {"Si": 0.0, "O": 0.21, "Hf": 0.02, "Ti": 0.67, "Nb": 0.11}, "threshold_shift_V": -1.032, "largest_force_left_eV_per_angstrom": 0.106, "dopants": {"Nb": {"effective_coordination_number": 4.61, "oxygen_bond_angstrom": 1.906, "share_of_its_oxygens_on_Si": 0.2, "share_of_its_oxygens_on_Hf": 0.3}, "Ti": {"effective_coordination_number": 4.53, "oxygen_bond_angstrom": 1.875, "share_of_its_oxygens_on_Si": 0.2, "share_of_its_oxygens_on_Hf": 0.52}}, "Si_O_Si_bridges": 44, "oxygens_on_one_Si": 8, "O_O_bonds": 0}, "structure_from_the_learned_potentials": {"cell_angstrom": [10.5, 10.5, 29.0], "elements": "Si Si O O Si O Si O O O O O Si O O O Si O O O O Si O O Si O O O O O Si O O O O O O Si O O Si O O O Si O O O O O O Si O Si O O O Si O Si Si O Si Si Si Si Si O Si O Si O O O O Hf O Hf O O Hf O O Hf Hf Hf O Hf Hf O Hf O O O O O O O O Hf Hf O O O Hf Hf O Hf O O O O O Hf O O Hf Hf O O O Hf O O O O O Hf O O O Hf Hf O O O O Hf Hf Hf O O O O Ti O O O O O Nb O O Ti Nb O O O O Ti O O O O O Ti Ti Ti O", "tags": "1110110010101001010011110011100110001110111001110010000001111010000001102221222211111211211112222121222122122211211222111121112111222122112121211111111111111111111111111", "positions_angstrom": [[9.874, 7.028, 11.235], [9.319, 3.424, 11.426], [9.508, 7.802, 9.859], [8.092, 8.083, 7.694], [0.114, 2.472, 8.98], [6.394, 2.225, 17.394], [3.524, 4.917, 7.72], [3.116, 3.634, 6.775], [2.471, 8.624, 10.175], [4.098, 6.416, 5.228], [4.119, 2.184, 13.981], [0.769, 2.7, 5.799], [2.277, 7.437, 11.294], [2.774, 8.664, 6.198], [2.64, 6.227, 7.361], [5.245, 1.987, 9.402], [5.498, 5.743, 5.86], [10.467, 3.506, 10.247], [1.29, 6.825, 5.272], [4.812, 10.078, 5.792], [4.675, 7.724, 9.264], [4.549, 6.237, 10.018], [8.666, 5.955, 11.288], [2.943, 0.016, 13.377], [6.309, 0.128, 5.986], [5.06, 5.32, 7.367], [2.135, 8.122, 12.711], [3.632, 6.538, 11.326], [3.679, 5.001, 9.335], [6.863, 2.955, 7.429], [2.055, 2.389, 6.755], [3.36, 1.802, 11.473], [5.844, 1.705, 12.03], [10.346, 6.828, 7.613], [1.585, 2.335, 8.313], [8.13, 5.674, 8.707], [4.669, 10.176, 10.547], [4.792, 1.288, 10.815], [6.539, 2.105, 14.702], [6.619, 6.899, 5.804], [8.872, 0.837, 10.5], [10.184, 0.998, 9.532], [9.715, 7.826, 12.614], [3.594, 10.123, 8.227], [2.75, 7.057, 5.967], [7.868, 3.786, 10.721], [6.051, 5.739, 10.387], [8.361, 4.153, 15.708], [6.418, 1.572, 5.227], [9.166, 7.465, 5.372], [8.618, 9.965, 11.277], [3.431, 10.082, 6.621], [10.021, 4.987, 5.862], [7.791, 7.989, 6.087], [2.642, 0.963, 6.257], [6.151, 4.342, 5.253], [6.517, 0.387, 7.571], [1.874, 9.34, 13.709], [0.921, 6.553, 11.061], [3.874, 9.154, 9.527], [2.894, 1.575, 13.024], [9.66, 3.036, 7.782], [7.596, 5.305, 10.231], [9.029, 7.041, 8.533], [10.364, 6.546, 6.002], [6.956, 3.012, 5.796], [6.589, 1.735, 8.457], [8.534, 3.008, 5.4], [9.867, 3.431, 6.207], [7.683, 1.346, 9.562], [5.687, 2.567, 13.407], [7.341, 9.453, 5.534], [5.992, 7.422, 23.767], [8.384, 9.171, 21.76], [3.184, 0.421, 23.714], [4.453, 1.886, 16.122], [5.662, 2.172, 21.956], [9.801, 0.418, 22.245], [5.991, 0.422, 23.767], [3.134, 9.172, 21.758], [0.472, 7.426, 18.546], [0.042, 10.253, 16.202], [9.592, 3.856, 20.043], [2.881, 7.252, 16.223], [5.436, 3.907, 18.383], [7.135, 9.171, 23.344], [3.966, 2.44, 18.047], [2.76, 2.088, 19.617], [4.55, 7.421, 22.24], [1.818, 6.108, 17.657], [3.218, 9.251, 19.642], [1.159, 2.051, 18.04], [5.238, 0.136, 16.24], [5.662, 5.671, 21.955], [3.134, 2.172, 21.758], [0.742, 0.418, 23.77], [3.134, 5.674, 21.758], [1.818, 7.405, 19.981], [8.432, 3.922, 23.719], [8.252, 5.618, 19.629], [1.887, 5.668, 23.345], [5.991, 3.922, 23.769], [0.412, 9.17, 21.957], [9.473, 0.461, 20.163], [7.136, 5.67, 23.346], [1.887, 2.169, 23.345], [9.812, 4.067, 12.849], [7.136, 2.17, 23.346], [0.742, 3.919, 23.773], [3.182, 3.921, 23.713], [7.15, 7.397, 19.796], [6.624, 6.222, 15.135], [8.383, 2.172, 21.761], [5.619, 7.404, 18.378], [9.758, 9.034, 18.221], [3.183, 7.422, 23.716], [9.799, 7.419, 22.246], [4.55, 3.922, 22.241], [4.117, 0.55, 20.217], [4.266, 3.907, 20.113], [4.43, 5.657, 18.261], [2.952, 5.689, 19.643], [0.411, 5.669, 21.958], [1.75, 4.043, 19.485], [5.608, 4.171, 13.3], [9.614, 7.36, 20.139], [0.411, 2.17, 21.96], [0.263, 3.843, 18.062], [4.682, 7.673, 16.616], [9.39, 1.878, 14.901], [0.743, 7.419, 23.77], [1.888, 9.168, 23.344], [9.799, 3.919, 22.246], [9.097, 7.384, 16.083], [8.432, 7.422, 23.72], [8.433, 0.42, 23.718], [7.102, 0.417, 19.373], [8.336, 9.182, 19.652], [4.551, 0.423, 22.242], [8.314, 2.1, 19.636], [5.662, 9.172, 21.954], [9.034, 2.662, 17.786], [8.383, 5.673, 21.76], [7.033, 3.835, 19.644], [7.888, 2.36, 16.155], [4.997, 3.988, 16.151], [4.959, 9.354, 18.566], [2.025, 8.663, 15.139], [9.122, 1.847, 11.771], [7.267, 8.814, 17.637], [0.046, 3.141, 14.39], [7.944, 0.456, 16.66], [3.497, 5.952, 14.798], [5.118, 5.203, 14.8], [8.929, 9.329, 16.282], [9.672, 5.7, 18.135], [1.87, 0.225, 19.289], [2.66, 0.917, 16.247], [4.351, 7.388, 20.069], [1.447, 0.237, 17.342], [1.561, 2.36, 13.492], [0.459, 10.083, 13.366], [6.985, 5.697, 17.822], [2.056, 8.789, 17.775], [0.595, 3.962, 15.933], [6.269, 10.455, 17.683], [7.999, 5.887, 16.222], [9.308, 9.53, 12.938], [8.358, 9.48, 14.457]]}, "structure_after_r2SCAN": {"cell_angstrom": [10.5, 10.5, 29.0], "elements": "Si Si O O Si O Si O O O O O Si O O O Si O O O O Si O O Si O O O O O Si O O O O O O Si O O Si O O O Si O O O O O O Si O Si O O O Si O Si Si O Si Si Si Si Si O Si O Si O O O O Hf O Hf O O Hf O O Hf Hf Hf O Hf Hf O Hf O O O O O O O O Hf Hf O O O Hf Hf O Hf O O O O O Hf O O Hf Hf O O O Hf O O O O O Hf O O O Hf Hf O O O O Hf Hf Hf O O O O Ti O O O O O Nb O O Ti Nb O O O O Ti O O O O O Ti Ti Ti O", "tags": "1110110010101001010011110011100110001110111001110010000001111010000001102221222211111211211112222121222122122211211222111121112111222122112121211111111111111111111111111", "positions_angstrom": [[9.867, 7.017, 11.228], [9.307, 3.425, 11.397], [9.519, 7.8, 9.853], [8.092, 8.083, 7.694], [0.115, 2.469, 8.973], [6.369, 2.289, 17.268], [3.524, 4.917, 7.72], [3.116, 3.634, 6.775], [2.452, 8.615, 10.127], [4.098, 6.416, 5.228], [4.084, 2.243, 13.878], [0.769, 2.7, 5.799], [2.258, 7.436, 11.255], [2.774, 8.664, 6.198], [2.64, 6.227, 7.361], [5.225, 1.983, 9.354], [5.498, 5.743, 5.86], [10.464, 3.509, 10.228], [1.29, 6.825, 5.272], [4.812, 10.078, 5.792], [4.673, 7.73, 9.246], [4.541, 6.247, 10.006], [8.623, 5.988, 11.282], [2.915, 0.067, 13.272], [6.309, 0.128, 5.986], [5.06, 5.32, 7.367], [2.115, 8.155, 12.65], [3.619, 6.552, 11.306], [3.676, 5.0, 9.33], [6.863, 2.955, 7.429], [2.055, 2.389, 6.755], [3.322, 1.841, 11.377], [5.814, 1.736, 11.963], [10.346, 6.828, 7.613], [1.585, 2.335, 8.313], [8.13, 5.674, 8.707], [4.656, 10.177, 10.538], [4.761, 1.299, 10.768], [6.515, 2.187, 14.606], [6.619, 6.899, 5.804], [8.875, 0.834, 10.476], [10.191, 0.992, 9.517], [9.731, 7.814, 12.608], [3.594, 10.123, 8.227], [2.75, 7.057, 5.967], [7.858, 3.796, 10.697], [6.038, 5.747, 10.366], [8.383, 4.195, 15.589], [6.418, 1.572, 5.227], [9.166, 7.465, 5.372], [8.603, 9.946, 11.208], [3.431, 10.082, 6.621], [10.021, 4.987, 5.862], [7.791, 7.989, 6.087], [2.642, 0.963, 6.257], [6.151, 4.342, 5.253], [6.517, 0.387, 7.571], [1.853, 9.393, 13.622], [0.913, 6.534, 11.041], [3.868, 9.154, 9.521], [2.856, 1.629, 12.931], [9.66, 3.036, 7.782], [7.58, 5.314, 10.224], [9.029, 7.041, 8.533], [10.364, 6.546, 6.002], [6.956, 3.012, 5.796], [6.589, 1.735, 8.457], [8.534, 3.008, 5.4], [9.867, 3.431, 6.207], [7.686, 1.368, 9.555], [5.652, 2.63, 13.317], [7.341, 9.453, 5.534], [5.945, 7.476, 23.65], [8.338, 9.225, 21.643], [3.138, 0.475, 23.598], [4.42, 1.947, 16.014], [5.616, 2.226, 21.839], [9.754, 0.472, 22.128], [5.945, 0.476, 23.65], [3.088, 9.227, 21.641], [0.454, 7.48, 18.438], [0.013, 10.273, 16.103], [9.556, 3.904, 19.928], [2.876, 7.311, 16.126], [5.407, 3.954, 18.274], [7.089, 9.225, 23.228], [3.94, 2.492, 17.93], [2.731, 2.137, 19.501], [4.503, 7.476, 22.123], [1.818, 6.165, 17.558], [3.195, 9.301, 19.524], [1.137, 2.097, 17.937], [5.209, 0.201, 16.132], [5.616, 5.725, 21.838], [3.087, 2.227, 21.641], [0.696, 0.472, 23.654], [3.087, 5.729, 21.641], [1.782, 7.449, 19.881], [8.386, 3.977, 23.602], [8.235, 5.674, 19.512], [1.841, 5.723, 23.228], [5.945, 3.977, 23.652], [0.366, 9.224, 21.84], [9.43, 0.516, 20.039], [7.09, 5.725, 23.228], [1.84, 2.223, 23.228], [9.787, 4.112, 12.791], [7.09, 2.225, 23.229], [0.695, 3.974, 23.656], [3.136, 3.976, 23.596], [7.124, 7.447, 19.692], [6.616, 6.268, 15.028], [8.337, 2.227, 21.644], [5.608, 7.446, 18.27], [9.731, 9.081, 18.114], [3.137, 7.476, 23.599], [9.753, 7.473, 22.128], [4.504, 3.977, 22.124], [4.081, 0.605, 20.086], [4.23, 3.95, 19.992], [4.42, 5.705, 18.157], [2.927, 5.74, 19.528], [0.365, 5.724, 21.842], [1.719, 4.096, 19.382], [5.555, 4.231, 13.186], [9.586, 7.417, 20.019], [0.365, 2.224, 21.843], [0.236, 3.884, 17.974], [4.676, 7.713, 16.506], [9.383, 1.909, 14.817], [0.697, 7.473, 23.653], [1.842, 9.222, 23.227], [9.753, 3.973, 22.129], [9.085, 7.421, 15.978], [8.386, 7.476, 23.603], [8.386, 0.474, 23.601], [7.069, 0.477, 19.245], [8.309, 9.236, 19.538], [4.505, 0.477, 22.125], [8.271, 2.151, 19.533], [5.615, 9.226, 21.838], [9.003, 2.699, 17.684], [8.337, 5.728, 21.643], [7.004, 3.895, 19.524], [7.878, 2.406, 16.058], [4.954, 4.056, 16.034], [4.95, 9.391, 18.462], [2.016, 8.731, 15.057], [9.112, 1.85, 11.742], [7.251, 8.86, 17.528], [0.027, 3.191, 14.331], [7.917, 0.498, 16.543], [3.478, 6.032, 14.684], [5.092, 5.269, 14.69], [8.892, 9.363, 16.188], [9.662, 5.747, 18.025], [1.841, 0.272, 19.172], [2.626, 0.973, 16.122], [4.314, 7.441, 19.946], [1.423, 0.29, 17.228], [1.522, 2.404, 13.397], [0.425, 10.113, 13.297], [6.982, 5.756, 17.708], [2.051, 8.837, 17.674], [0.606, 4.006, 15.859], [6.242, 10.498, 17.57], [7.986, 5.918, 16.107], [9.285, 9.526, 12.875], [8.306, 9.504, 14.368]]}, "run_times": ["melt and quench of 2 cells with the learned potential PET-MAD, 64 runs (169 atoms): 2,472 to 5,498 s each on 4 vCPUs (AMD EPYC, Intel Xeon).", "r²SCAN relaxation, 127 runs (169 atoms): 113 to 826 s each on 16 vCPUs (AMD EPYC, Intel Xeon).", "HSE06 single point, 4 runs (169 atoms): 507 to 950 s each on 16 vCPUs (AMD EPYC, Intel Xeon)."]}